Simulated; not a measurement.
{"formula": "Mg5RhPt4", "space_group": "P4/mmm", "property": "plasma frequency and Fermi velocity", "method": {"name": "r²SCAN", "program": "The DFT code and BoltzTraP2 26.3.1", "known_error": "In our tests on 28 metals, its plasma frequencies missed the measured ones by 13% in the median and were mostly too high, most of all in the magnets Fe and FeSn, at 1.7 and 2.6 times the measured."}, "notes": ["BoltzTraP2 interpolated the bands from 144 irreducible k-points. The sums over the Fermi surface are at 300 K, without spin–orbit coupling. The plasma frequency is Drude's, unscreened. All electrons are taken to have one mean free path λ, which isn't calculated. Correlations that make electrons heavier are left out."], "structure": {"cell": {"a": 3.156, "c": 15.314}, "sites": [["Mg", "1a", 0, 0, 0], ["Mg", "2g", 0, 0, 0.2016], ["Mg", "2g", 0, 0, 0.4039], ["Rh", "1d", 0.5, 0.5, 0.5], ["Pt", "2h", 0.5, 0.5, 0.1005], ["Pt", "2h", 0.5, 0.5, 0.3017]], "relaxed_in": "r²SCAN", "starting_structure": "a calculated one from the Alexandria database"}, "values": {"plasma_frequency_eV": 4.7, "rms_fermi_velocity_1e5_m_per_s": 6.58, "resistivity_times_mean_free_path_1e-16_ohm_m2": 17.0, "lowest_plasma_frequency_eV": 4.62, "highest_plasma_frequency_eV": 4.87, "resistivity_times_mean_free_path_along_best_axis_1e-16_ohm_m2": 15.3, "resistivity_times_mean_free_path_along_worst_axis_1e-16_ohm_m2": 21.9}, "ground_state": {"method": "r²SCAN", "program": "dft", "energy_above_hull_meV_per_atom": 25, "magnetic_order": "none"}, "notes_on_the_results": {"notes": ["The plasma frequency is 4.62 eV in the ab plane and 4.87 along c, with a root mean square of 4.70. On their own k-mesh, these sums have 0.30 states per eV and atom at the Fermi level.", "The resistivity times λ is 15.3 × 10⁻¹⁶ Ω m² in the ab plane and 21.9 along c, with a harmonic mean of 17.0."]}, "run_times": {"this_property": ["r²SCAN single point with band energies (10 atoms, 324 k-points, bands at 63 k-points): 20 s on 4 vCPUs (AMD EPYC).", "r²SCAN single point with band energies, 2 runs (10 atoms, 324 k-points): 10 s (bands at 144 k-points) and 12 s (bands at 320 k-points) on 16 vCPUs (AMD EPYC).", "BoltzTraP2, band interpolation and Boltzmann transport, 2 runs (10 atoms, 11 bands): 14 s (144 irreducible k-points) and 18 s (63 irreducible k-points) on 4 vCPUs (AMD EPYC).", "Together these used 9.3 vCPU-minutes."]}}